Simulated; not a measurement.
{"formula": "ZnWO4", "space_group": "P2/c", "property": "an error bar on a formation energy", "method": {"name": "BEEF-vdW's ensemble, starting from the crystal as relaxed in r²SCAN", "program": "VASP 6.6.1", "settings": {"compare": "elements"}, "run_in": "BEEF-vdW", "as_run": ["Energies in BEEF-vdW, by VASP. Each spread is one standard deviation over its ensemble of functionals, with the structures and densities held.", "The crystal was relaxed again in BEEF-vdW, without spin, as its ground state had no moments, and its volume grew by 5.3%."], "by_quantity": ["formation energy: BEEF-vdW, with its ensemble's spread"], "in_general": "The crystal, its elements and competing phases are relaxed in BEEF-vdW, a trained functional with an ensemble of variants (Wellendorff et al., 2012). Of our 124 nonmagnetic compounds, 65% had a measured enthalpy within one spread. BEEF-vdW's formation enthalpies were 0.18 eV per atom too shallow for insulators, 0.12 for carbides, nitrides and borides, and about right for intermetallics. The spread misses errors that all variants share, as in NiO. VASP gives the energies, their parts, forces and stresses, and ASE makes the ensemble's members from the parts. Our own scripts step the structures to their minima, take differences between phases, and work out the members' spread and shares."}, "notes": ["Energies in BEEF-vdW, by VASP. Each spread is one standard deviation over its ensemble of functionals, with the structures and densities held.", "It wasn't set against any competing phase."], "structure": {"cell": {"a": 4.675, "b": 5.725, "c": 4.912, "beta": 90.57}, "sites": [["Zn", "2e", 0, 0.1797, 0.25], ["W", "2f", 0.5, 0.683, 0.25], ["O", "4g", 0.2438, 0.124, 0.5969], ["O", "4g", 0.2832, 0.394, 0.0635]], "relaxed_in": "r²SCAN", "starting_structure": "a measured one from the Crystallography Open Database"}, "values": {"formation_energy_in_BEEF-vdW_in_eV_per_atom": -1.937, "spread_of_the_formation_energy_over_BEEF-vdW's_ensemble_in_eV_per_atom": 0.253}, "notes_on_the_results": {"notes": ["The crystal was relaxed again in BEEF-vdW, without spin, as its ground state had no moments, and its volume grew by 5.3%.", "Formation energy: −1.937 eV per atom, with a spread of 0.253, from hcp Zn (space group P6_3/mmc), bcc W (space group Im-3m) and O₂ molecules."], "on_the_method": {"uncertainty_of_the_calculation": {"formation energy": "0.25 eV per atom"}}}, "run_times": {"this_calculation": ["VASP, BEEF-vdW single point, 2 runs (12 atoms): 40 s (36 k-points, light settings) and 3.3 min (144 k-points) on 16 vCPUs.", "The learned potential PET-OMat, finite-difference Hessian to precondition DFT's relaxation (12 atoms): 10 s on 4 vCPUs (AMD EPYC).", "VASP, BEEF-vdW relaxation (12 atoms, 36 k-points, 5 steps): 3.7 min on 16 vCPUs (AMD EPYC).", "VASP, BEEF-vdW single point with its error ensemble, 4 runs: from 21 s (1 atom, 19×19×19 k-mesh) to 4.4 min (2 atoms, 1 k-point, spin-polarised) on 16 vCPUs, summing to 7.2 min.", "Together these used 4.0 vCPU-hours."]}}